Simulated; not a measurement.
{"property": "formation energy and charge levels of a defect in a 2D semiconductor or insulator", "host": "monolayer WS₂ (2H)", "formula": "WS2", "defect": "an adatom of S", "symbol": "S_ad", "series": ["Adatoms on monolayer WS₂, with what is put in changing", "Monolayers with S as an adatom, with the host changing", "S_ad in monolayer WS₂, with the biaxial strain changing"], "method": "Plane-wave PAW DFT in our DFT code, on a free-standing monolayer that repeats only in its plane, with no symmetry and no vibrations. r²SCAN+rVV10 made 72 rough relaxations in a cell of 48 sites at one k-point, from different sites, remade bonds, random moves and net spins, and from the lowest neutral shapes among 120 relaxations in the learned potential PET-MAD and in another. r²SCAN+rVV10 relaxed the lowest few at each charge in the main cell of 108 sites at Γ, and HSE06, which has no dispersion here, relaxed the lowest few of those, and each charge's shape at the next. r²SCAN+rVV10 also tried HSE06's lowest. rev-vdW-DF2 relaxed only r²SCAN+rVV10's lowest, or failing that HSE06's. Each of these three functionals has its own lattice, which is held. Forces were brought under 0.025 eV/Å. The charges from −2 to +2 were tried. The screened hybrid is a single point on HSE06's structure. It is r²SCAN with a share of exact exchange that follows the sheet's calculated screening, from 7% at short range to 100% at long range. Spin–orbit coupling is only in the values that name it, which are single points with any moment along the normal. Each listed charge's lowest state in the main cell was tested by our DFT code's search for lower electronic states. A charged cell is corrected to a lone defect by our own form of the dielectric-slab correction (after Komsa and others, Phys. Rev. X 4, 031044), with r²SCAN+rVV10's static polarisabilities and the far atoms' potentials. The large cell has 243 sites.", "lab_check_and_known_error": "This kind missed its lab check for levels, sites and ionisation energies, and passed it for the type of doping. The levels were measured by tunnelling in Mo and W dichalcogenides on substrates, while these sheets are free, and are themselves uncertain by 0.1 to 0.35 eV. With spin–orbit shifts added, HSE06's one-electron levels missed 21 measured depths by 0.30 eV on average (14% of the gap, against a mark of 10%), mostly by being shallower, and ordered 87% of clearly different pairs rightly. Its charge transition levels missed 12 by 0.29 eV (15%), the screened hybrid's by 0.27 (14%), and both ordered only 55% rightly. HSE06 had the measured type of doping in 24 of 26 cases, and the site, shape or spin in 10 of 14, some of them measured on thicker crystals, and two hosts' ionisation energies missed by 3% on average. Before doubtful measurements were set aside those were 25 of 29, 10 of 15 and, for three hosts, 6%. No formation energy was checked against a measurement. In r²SCAN+rVV10, and mostly in Mo and W dichalcogenides, a cell about twice as large moved formation energies and levels by 0.02 eV on average (under 1% of the mean energy or gap), though a shallow carrier's can move by 0.2. In that functional VASP repeated 49 formation energies to 0.02 eV on average (0.7% of their mean size), and 99 levels to under 0.01 eV (0.3% of the gap). In 59 cases from across this kind, a search with three times the starts found an HSE06 state that was over 0.1 eV lower (4% of a typical gap) at 10 of 195 charges, by up to 0.85 eV, though at none in a Mo or W dichalcogenide.", "definitions": "A defect counts as named while its guests stay near their sites and no other atom leaves its own by most of a bond. Other defects of the same atoms, such as swaps, weren't searched in full. Charge transition levels are thermodynamic, between the lowest shapes and spins found at each charge, and include the weakly screened energy of charging a sheet in vacuum. Of the band gaps, only the screened hybrid's and G₀W₀'s have that energy too, so a level just beyond another method's edge (a negative depth) can be inside a free sheet's gap. The screened hybrid's depths can be a few tenths of an eV too large, as its gap is mostly wider than G₀W₀'s and lacks spin–orbit coupling. A substrate or a dielectric would narrow the gap, and make donors and acceptors shallower. A carrier spreads over the cell if its mean weight on the outer half of the atoms is over 60% of that on all. A charge that is only such a carrier isn't counted, and a method that doesn't hold a charge has no value for its levels. A defect that is positive at mid-gap acts as a donor, and one that is negative as an acceptor, while a neutral one may still be a deep trap. There two charges are given where a level lies within 0.1 eV, and a neutral defect's spread carrier counts as given up. The screening length is 2π times the in-plane polarisability. One-electron levels are Kohn–Sham eigenvalues above that method's valence band, aligned by the far atoms with no charge correction. They're among the ten bands on either side of the last filled one, less those that spread over the cell. Without spin or spin–orbit coupling each holds two electrons. HSE06's solid reservoirs have r²SCAN+rVV10's cells, which are scaled to its own minimum unless they hold layers, chains or molecules. In a limit that is rich in one of the host's elements, the monolayer sets the other's, and no further compound is considered. A method in which the monolayer is unstable against its elements has no such limits. Heights count from the bent sheet, and nearest atoms are in Å from the defect's middle, with z along the normal. Moments are Hirshfeld's. A small v is a vacancy.", "notes": ["At the charge +2, r²SCAN+rVV10 didn't hold a further hole at the defect.", "At the charge +1, r²SCAN+rVV10 didn't hold a further hole at the defect.", "In HSE06 the level to the charge -2 lies well inside the conduction band, and isn't listed."], "host_values": {"lattice_constants_Å": {"HSE06": [3.159], "r²SCAN+rVV10": [3.17], "rev-vdW-DF2": [3.173]}, "bonds_in_HSE06_Å": {"W–S": [2.4]}, "band_gap_eV": {"HSE06": 2.36, "screened hybrid": 2.93, "r²SCAN+rVV10": 1.97, "rev-vdW-DF2": 1.86, "r²SCAN+rVV10 with spin–orbit coupling": 1.71, "G₀W₀ from r²SCAN, on HSE06's structure": 2.7}, "valence_band_from_the_vacuum_eV": {"HSE06": -6.11, "screened hybrid": -6.43, "r²SCAN+rVV10": -5.95, "rev-vdW-DF2": -5.93, "r²SCAN+rVV10 with spin–orbit coupling": -5.72}, "static_screening_length_in_r²SCAN+rVV10_Å": 37.7, "formation_energy_eV_per_formula_unit": {"HSE06": -2.74, "r²SCAN+rVV10": -2.55, "rev-vdW-DF2": -2.49}}, "formation_energy_when_neutral_eV": {"from α-S": {"HSE06": 1.31, "r²SCAN+rVV10": 1.2, "rev-vdW-DF2": 1.19, "r²SCAN+rVV10 in the large cell": 1.2}, "W-rich": {"HSE06": 2.68, "r²SCAN+rVV10": 2.48, "rev-vdW-DF2": 2.43}, "S-rich": {"HSE06": 1.31, "r²SCAN+rVV10": 1.2, "rev-vdW-DF2": 1.19}}, "energy_released_as_the_free_neutral_atom_joins_the_sheet_eV": {"HSE06": 1.52, "r²SCAN+rVV10": 1.87, "rev-vdW-DF2": 1.96, "r²SCAN+rVV10 in the large cell": 1.87}, "charge_with_the_Fermi_level_at_mid_gap": {"HSE06": "0", "screened hybrid": "0", "r²SCAN+rVV10": "0", "rev-vdW-DF2": "0"}, "charges_stable_within_the_gap": {"HSE06": [0], "screened hybrid": [0]}, "charge_transition_levels": [{"transition": "(0/-1)", "from_the_vacuum_eV": {"HSE06": -3.36, "screened hybrid": -3.45, "r²SCAN+rVV10": -3.53, "rev-vdW-DF2": -3.7, "r²SCAN+rVV10 with spin–orbit coupling": -3.56}, "above_the_valence_band_eV": {"HSE06": 2.75, "screened hybrid": 2.98, "r²SCAN+rVV10": 2.42, "rev-vdW-DF2": 2.23, "r²SCAN+rVV10 with spin–orbit coupling": 2.16}, "below_the_conduction_band_eV": {"HSE06": -0.39, "screened hybrid": -0.05, "r²SCAN+rVV10": -0.45, "rev-vdW-DF2": -0.36, "r²SCAN+rVV10 with spin–orbit coupling": -0.45}}], "agreement_of_the_methods": "HSE06, r²SCAN+rVV10 and rev-vdW-DF2 agree on the sign of the formation energy from the elements, and span 0.12 eV, or 9% of the largest. HSE06, screened hybrid, r²SCAN+rVV10 and rev-vdW-DF2 agree on its charge at mid-gap. From the vacuum, the 4 functionals' (0/-1) levels span 0.34 eV, or 14% of HSE06's gap.", "states": [{"charge": 0, "method": "HSE06", "net_spin_μB": 0, "structure": "One S lies 1.89 Å beyond the sheet's outer plane of atoms, in line with a site of S along the normal, with 1 S at 1.94 Å.", "Bader_charges_e": ["S -0.16"], "one_electron_levels_in_the_gap_eV": {"HSE06": [], "r²SCAN+rVV10 with spin–orbit coupling": []}, "nearest_atoms": ["S 0.00 0.00 3.44", "S 0.00 0.00 1.50", "S -1.58 2.73 1.55", "S -3.16 0.00 1.55", "S 1.58 2.73 1.55", "S -1.58 -2.74 1.55", "S 1.58 -2.74 1.55", "S 3.16 0.00 1.55"]}, {"charge": -1, "method": "HSE06", "net_spin_μB": 1, "structure": "One S lies 2.02 Å beyond the sheet's outer plane of atoms, in line with a site of S along the normal, with 1 S at 1.98 Å.", "largest_moments_μB": ["S 0.13", "W 0.09", "W 0.08", "S 0.07", "W 0.07", "S 0.06"], "Bader_charges_e": ["S -0.33"], "one_electron_levels_in_the_gap_eV": {"HSE06": ["0.12 (×2): up, filled, 55% on W, 45% on S", "2.07: up, filled, 55% on S, 46% on W", "0.16 (×2): down, filled, 52% on W, 48% on S"], "r²SCAN+rVV10 with spin–orbit coupling": ["1.62: filled"]}, "charge_correction_eV": 0.89, "nearest_atoms": ["S 0.00 0.00 3.58", "S -0.01 0.00 1.61", "S 3.14 0.00 1.56", "S 1.57 2.73 1.56", "S 1.56 -2.73 1.56", "S -1.59 -2.73 1.56", "S -1.59 2.73 1.56", "S -3.16 0.00 1.56"]}], "lowest_neutral_shapes_of_the_search": [{"method": "r²SCAN+rVV10, roughly, in the small cell", "above_the_lowest_eV": 0.0, "net_spin_μB": 0, "structure": "One S lies 1.89 Å beyond the sheet's outer plane of atoms, in line with a site of S along the normal, with 1 S at 1.93 Å."}, {"method": "r²SCAN+rVV10, roughly, in the small cell", "above_the_lowest_eV": 2.17, "net_spin_μB": 0, "structure": "One S lies 0.99 Å beyond the sheet's outer plane of atoms, with 1 S at 1.98 Å and 1 W at 2.56 Å. Of the host's atoms, these have drawn apart: S–W from 2.41 to 3.29 Å."}], "run_times": ["r²SCAN+rVV10 single point in our DFT code (48 atoms): 13 s on 4 vCPUs (AMD EPYC).", "r²SCAN+rVV10 rough relaxations of the search, up to eight in turn, in our DFT code, 12 runs (49 atoms): 115 to 2,451 s each on 4 vCPUs (AMD EPYC, Intel Xeon).", "relaxations with a learned potential, and not DFT (49 atoms): 6 s on one shared H100.", "relaxations with the learned potential PET-MAD, and not DFT (49 atoms): 110 s on 16 vCPUs (AMD EPYC).", "r²SCAN+rVV10 single point in our DFT code, 5 runs (108 to 109 atoms): 21 to 37 s each on 16 vCPUs (AMD EPYC).", "r²SCAN+rVV10 relaxation in our DFT code, 5 runs (109 atoms): 27 to 351 s each on 16 vCPUs (AMD EPYC, Intel Xeon).", "HSE06 single point in our DFT code (108 atoms): 15 s on one H200.", "HSE06 relaxation in our DFT code, 5 runs (109 atoms): 87 to 266 s each on 16 vCPUs (AMD EPYC, Intel Xeon).", "HSE06 search for a lower electronic state in our DFT code, 3 runs (109 atoms): 672 to 1,377 s each on 16 vCPUs (AMD EPYC).", "r²SCAN+rVV10 search for a lower electronic state in our DFT code, 3 runs (109 atoms): 90 to 471 s each on 16 vCPUs (AMD EPYC, Intel Xeon).", "screened hybrid single point in our DFT code (108 atoms): 20 s on one H200.", "screened hybrid single point with a search for a lower electronic state in our DFT code, 3 runs (109 atoms): 936 to 2,422 s each on 16 vCPUs (AMD EPYC, Intel Xeon).", "rev-vdW-DF2 single point in our DFT code (108 atoms): 19 s on 16 vCPUs (AMD EPYC).", "rev-vdW-DF2 relaxation with a search for a lower electronic state in our DFT code, 3 runs (109 atoms): 34 to 102 s each on 16 vCPUs (AMD EPYC, Intel Xeon).", "r²SCAN+rVV10 spin–orbit single point in our DFT code (108 atoms): 9 s on one H200.", "r²SCAN+rVV10 spin–orbit single point with a search for a lower electronic state in our DFT code, 3 runs (109 atoms): 118 to 319 s each on 32 vCPUs (AMD EPYC, Intel Xeon).", "r²SCAN+rVV10 single point in our DFT code (243 atoms): 12 s on one H100.", "r²SCAN+rVV10 relaxation in our DFT code, 3 runs (244 atoms): 48 to 457 s each on 32 vCPUs (AMD EPYC, Intel Xeon)."]}